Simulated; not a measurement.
{"formula": "VWO4", "space_group": "I4_1md", "property": "surface energy and band edges", "of": {"face": "(1 0 0)", "termination": "O, with VWO2 at 1.28 Å beneath it as cut"}, "method": {"name": "r²SCAN+U (U = 1 eV on V and 3 eV on W) on a slab, with HSE06 for the band edges that are marked so", "program": "dft", "known_error": "Magnets with a gap are untested, and on ten faces of other crystals ionisation energies were on average 0.8 eV too low in r²SCAN and 0.4 eV off in HSE06, and up to 1.7 and 1.1 too low. No slab in those tests had a U."}, "notes": ["Those differ slightly, which adds to the error of any difference between the runs, and can by itself fail a check.", "The slab was started in the crystal's magnetic order, and no other was tried at the face.", "The moments are sizes, for each element's outermost atoms, however deep those lie. Each is within a sphere whose radius is about 0.4 of its atom's shortest bond, so a change in that bond at the face changes the value by that alone.", "The cut breaks 4.9 V–O (1.98 Å) and 4.9 W–O (1.91 Å) bonds per nm², for the two new faces together.", "The slab is bare and stoichiometric. A learned potential (PET-OMat) chose its cut and starting positions, from which r²SCAN+U relaxed it, with its middle held. A reconstruction may have been missed.", "The values leave out spin–orbit coupling.", "The remaining notes are on the crystal's structure and ground state.", "The gap in r²SCAN+U may be too narrow, but a U on Mo or W can also open a gap in a crystal that is really a metal.", "The magnetic orders were compared without spin–orbit coupling, which is strong on W, and can change which is lowest.", "r²SCAN+U can choose the wrong magnetic order, or give one to a crystal that really has none."], "caution": "Some of these results are doubtful; see the notes after them.", "values": {"surface_energy_J_per_m2": 0.94, "ionisation_energy_eV": 5.25, "electron_affinity_eV": 4.69, "ionisation_energy_hse06_eV": 5.34, "electron_affinity_hse06_eV": 4.42, "gap_at_face_eV": 0.56, "tensile_surface_stress_averaged_over_directions_N_per_m": 2.2, "outer_atoms_move_out_from_slab_middle_A": {"O": {"least": -0.12, "greatest": 0.16}}, "moment_within_spheres_of_topmost_atoms_μB": {"W": {"least": 0.06, "greatest": 0.78}, "V": 1.52}, "their_moment_within_spheres_in_the_crystal_μB": {"W": 0.5, "V": 1.56}}, "structure": {"cell": {"a": 6.457, "c": 6.288}, "sites": [["V", "4a", 0, 0, 0], ["W", "4a", 0, 0, 0.4857], ["O", "8b", 0, 0.2037, 0.7487], ["O", "8b", 0, 0.194, 0.2487]], "relaxed_in": "r²SCAN+U (U = 1 eV on V and 3 eV on W)", "starting_structure": "a calculated one from the Alexandria database", "slab": {"atoms": 72, "thickness_A": 19.4, "surface_cell": {"a": 6.29, "b": 6.46, "gamma": 90.0}}}, "ground_state": {"method": "r²SCAN+U", "program": "dft", "energy_above_hull_meV_per_atom": 22, "magnetic_order": "ferromagnetic"}, "notes_on_the_results": {"notes": ["In HSE06 the crystal and the slab may have their open shells in different states, so its band edges are less sure.", "The surface stress isn't converged with thickness: a thinner slab gives 3.0 N/m.", "In the slab's middle, the orbitals that have a U started from the crystal's own filling. Near its faces they went on from a thinner slab's, which had started from that too. The free atoms were slightly shaken. Some or all of the outer V and W ions ended in another filling than the crystal's. The outer ions' other fillings weren't searched, and one may lie lower.", "The remaining notes are on the crystal's structure and ground state.", "The crystal lies 22 meV per atom above another structure of this formula, one built by analogy with a form of CrWO₄, in space group Cmmm.", "The gap depends on the magnetic order: on the k-points of the final runs in r²SCAN+U, an order with opposed spins at +3.9 meV per V or W atom has a gap about 0.5 eV wider than the given order's."]}, "run_times": {"this_property": ["The learned potential PET-OMat, first guess at the structure, which DFT may not use (12 atoms): 9 s on 4 vCPUs (Intel Xeon).", "The learned potential PET-OMat, screening and relaxations of candidate slabs, 3 runs (at most 96 atoms): from 63 s (1 face) to 6.6 min (13 faces) on 16 vCPUs, summing to 10 min.", "r²SCAN+U relaxation in a fixed cell, 15 runs (spin-polarised): from 28 s (12 atoms, 275 k-points, 5 steps) to 22 min (24 atoms, 810 k-points, 17 steps) on 16 vCPUs (AMD EPYC), summing to 83 min.", "r²SCAN+U relaxation in a fixed cell (120 atoms, 24 k-points, spin-polarised, cell with vacuum, 8 steps): 15 min on 32 vCPUs (Intel Xeon).", "r²SCAN+U single point, 3 runs (12 atoms, spin-polarised): from 36 s (288 k-points) to 64 s (275 k-points) on 4 vCPUs (AMD EPYC), summing to 2.4 min.", "r²SCAN+U single point, 15 runs (spin-polarised): from 19 s (24 atoms, 160 k-points) to 22 min (120 atoms, 20 k-points, cell with vacuum) on 16 vCPUs, summing to 53 min.", "r²SCAN+U single point (120 atoms, 54 k-points, spin-polarised, cell with vacuum): 8.8 min on 32 vCPUs (AMD EPYC).", "r²SCAN+U single point with band energies, 2 runs (spin-polarised, cell with vacuum): 3.3 min (72 atoms, 25 k-points, bands at 20 k-points) and 3.5 min (60 atoms, 36 k-points, bands at 38 k-points) on 16 vCPUs (AMD EPYC).", "r²SCAN+U single point with band energies, 2 runs (12 atoms, bands at 1 k-point, spin-polarised): 10 s (4×4×4 k-mesh) and 18 s (192 k-points) on 4 vCPUs (AMD EPYC).", "HSE06 single point with band energies (12 atoms, 4×4×4 k-mesh, bands at 1 k-point, spin-polarised): 33 s on 16 vCPUs (AMD EPYC).", "PBEsol+U single point, 2 runs (12 atoms, 3×3×3 k-mesh, spin-polarised): 6 s each on 4 vCPUs (AMD EPYC).", "PBEsol+U search for the lowest filling of the orbitals (12 atoms, 3×3×3 k-mesh, spin-polarised, light settings): 42 s on 4 vCPUs (AMD EPYC).", "HSE06 single point with band energies (12 atoms, 4×4×4 k-mesh, bands at 1 k-point, spin-polarised): 59 s on 16 vCPUs (AMD EPYC).", "HSE06 single point, 3 runs (spin-polarised, cell with vacuum): from 45 min (36 atoms, 9 k-points) to 1.9 h (36 atoms, 16 k-points) on 16 vCPUs (AMD EPYC), summing to 4.1 h.", "r²SCAN+U single point (60 atoms, 36 k-points, spin-polarised, cell with vacuum): 37 min on 16 vCPUs (AMD EPYC).", "r²SCAN+U single point, 2 runs (spin-polarised, cell with vacuum): 72 min (60 atoms, 100 k-points) and 2.9 h (120 atoms, 54 k-points) on 32 vCPUs.", "HSE06 single point, with its SCF unconverged (36 atoms, 16 k-points, spin-polarised, cell with vacuum): 4.8 min on 16 vCPUs (AMD EPYC).", "HSE06 single point, unfinished (72 atoms, 12 k-points, spin-polarised, cell with vacuum): 6.3 h on 32 vCPUs (AMD EPYC).", "Together these used 464 vCPU-hours.", "These runs were for 4 cuts of its faces together."]}}